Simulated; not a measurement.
{"material": "Pm-3m YbPd(110) on Pm-3m LaPb₃(110)", "family": "joints between two conductors", "design": {"substrate": "LaPb3", "film": "YbPd", "fit": 1}, "method": "One abrupt interface between two stoichiometric slabs in vacuum, at 0 K, with the film strained to the substrate. Indices are on the axes of each space group's standard setting. Each crystal was relaxed beforehand in r²SCAN+rVV10 in VASP. The learned potential PET-MAD ranked its faces and endings, and with D3 chose the arrangement, and but for magnetic metals and some other magnets set the film's thinning and inner displacements and each slab's far face, which DFT holds as they are. r²SCAN+rVV10 in our DFT code (PAW, 480 eV, dipole correction) relaxed up to 6 Å on each side of the interface, and the same atoms of each slab alone, for up to three pairs of endings. The values are those of the pair with the highest work of separation less the cost of its two cuts, which is the potential's less what the bare slabs gain in DFT.", "check_against_measurements": {"summary": "The works were compared with published values for 30 pairs. The 6 pairs of solid elements, whose values rest on estimated surface energies, were 0.27 J/m² off (root mean square), but the 24 of a metal on a carbide, nitride or boride, mostly measured as liquid drops and then raised by 28% (the median by which the solid metals' calculated surface energies exceed their liquids' measured surface tensions), were 1.3 J/m² too high on average, and their differences hardly beat predicting none (1.15 against 1.26 J/m²). The work functions of 41 faces, nearly all of elements, were 0.31 eV off, and 0.11 eV too low on average. Works between other compounds, and the distance, are unchecked. About a fifth of the library was added after this comparison: most of its magnets, ordered alloys and semimetals, every crystal of over 24 atoms, and those with Pr, Nd or a noble gas.", "properties": {"work of separation": {"bar": "missed, with an error in a change of 1.18 J/m², against a bar of 0.45 and 1.44 for predicting no change", "least_change_taken_as_resolved": "1.45 J/m²"}, "contact potential": {"bar": "missed, with an error in a change of 0.41 eV, against a bar of 0.30 and 0.82 for predicting no change", "least_change_taken_as_resolved": "0.45 eV"}}}, "warnings": ["Nothing tests how far the two crystals would react in time, or whether this interface could be grown. Other faces, endings or oxygen contents can give very different values."], "substrate": {"formula": "LaPb3", "space_group": "Pm-3m", "lattice_lengths_A": [4.921, 4.921, 4.921], "face": "(110)", "cells_in_the_ending": 1, "outer_planes_before_relaxing": "Pb₂, LaPb at 1.7 Å", "on_the_relaxed_bare_face": "each element's outermost atom lies at a depth of 0.0 Å for Pb and 1.8 Å for La", "bare_work_function_eV": 4.02}, "film": {"formula": "YbPd", "space_group": "Pm-3m", "lattice_lengths_A": [3.39, 3.39, 3.39], "face": "(110)", "cells_in_the_ending": 1, "outer_planes_before_relaxing": "YbPd, YbPd at 2.4 Å", "on_the_relaxed_bare_face": "each element's outermost atom lies at a depth of 0.0 Å for Yb and 0.3 Å for Pd", "note": "The lattice lengths are the unstrained crystal's, and the bare levels the strained film's.", "bare_work_function_eV": 3.32}, "fit": "2 cells of YbPd(110) on 1 of LaPb₃(110), with [1-10] along [001], in 34.2 Å² and 36 atoms; the film is strained by +2.6% and +2.6% in the plane and −2.6% along its normal", "values": {"work_of_separation_J_per_m2": 1.79, "shortest_distance_across_A": 2.72, "contact_potential_eV": -0.7}, "standard_errors": {}, "definitions": {"work_of_separation_J_per_m2": "The energy to part the interface into two relaxed slabs, with the film still strained.", "shortest_distance_across_A": "The shortest distance between an atom of the substrate and one of the film.", "contact_potential_eV": "The film's work function less the substrate's, on the bare faces that join."}, "search": ["the learned potential PET-MAD, with D3's dispersion, relaxed 30 placings of 3 pairs of endings, and has a work of separation of 1.79 J/m² for this one", "LaPb₃ ends, before relaxing and in one cell of its face, in Pb₂, LaPb at 1.7 Å", "YbPd ends, before relaxing and in one cell of its face, in YbPd, YbPd at 2.4 Å", "the potential has no spin, and was given Ca in place of Yb"], "other_endings": ["in the same DFT with LaPb₃ ending in LaPb, Pb₂ at 1.7 Å, which ranks 0.07 J/m² behind: contact potential +0.00 eV and work of separation 1.71 J/m², with a bare work function of 3.31 eV for LaPb₃ and Pd–Pb nearest across (its joined cell's furthest atom, of Yb, moved 0.35 Å)", "in the same DFT with LaPb₃ ending in Pb, LaPb at 1.7 Å (the cut goes through a plane of Pb₂, and leaves it partly filled, with Pb), which ranks 0.34 J/m² behind: contact potential −0.61 eV and work of separation 1.45 J/m², with a bare work function of 3.93 eV for LaPb₃ and Pd–Pb nearest across (its joined cell's furthest atom, of Yb, moved 0.42 Å)"], "bonding": "shortest distance across 2.72 Å (Pd–Pb, the film's atom first); contacts within 1.17 times their covalent radii and 0.7 Å of both atoms' shortest: Pd–Pb 5.8 per nm² at 2.72 Å, Yb–Pb 2.9 per nm² at 3.62 Å, Yb–La 2.9 per nm² at 4.09 Å", "structure": {"cell_A": [[4.921, 0.0, 0.0], [0.0, 6.959, 0.0], [0.0, 0.0, 38.4]], "symbols": "La Pb Pb Pb La Pb Pb Pb La Pb Pb Pb La Pb Pb Pb Yb Pd Yb Pd Yb Pd Yb Pd Yb Pd Yb Pd Yb Pd Yb Pd Yb Pd Yb Pd", "substrate_atoms": 16, "positions_from_the_learned_potential_A": [[4.92, 0.01, 7.41], [0.01, 3.49, 6.86], [2.46, 1.9, 8.59], [2.46, 5.08, 8.6], [4.92, 3.48, 10.51], [0.01, 0.0, 10.62], [2.46, 5.22, 12.2], [2.46, 1.74, 12.2], [0.0, 0.0, 13.94], [0.0, 3.48, 13.94], [2.46, 1.71, 15.66], [2.46, 5.26, 15.66], [4.92, 3.5, 17.28], [4.92, 0.02, 17.59], [2.45, 5.11, 19.18], [2.45, 1.86, 19.18], [0.04, 6.94, 31.54], [2.49, 1.72, 31.13], [2.5, 6.94, 28.89], [0.04, 1.72, 29.08], [0.05, 6.94, 26.47], [2.51, 1.72, 26.47], [2.5, 6.94, 24.12], [0.03, 1.68, 23.84], [4.86, 6.94, 21.16], [2.37, 1.67, 21.88], [0.04, 3.46, 31.54], [2.49, 5.2, 31.13], [2.5, 3.46, 28.89], [0.04, 5.2, 29.08], [0.05, 3.46, 26.47], [2.51, 5.2, 26.47], [2.48, 3.46, 24.09], [0.02, 5.26, 23.84], [4.87, 3.47, 21.39], [2.37, 5.27, 21.88]], "relaxed_positions_A": [[4.92, 0.01, 7.41], [0.01, 3.49, 6.86], [2.46, 1.9, 8.59], [2.46, 5.08, 8.6], [4.92, 3.48, 10.51], [0.01, 0.0, 10.62], [2.46, 5.22, 12.2], [2.46, 1.74, 12.2], [0.0, 0.0, 13.94], [0.0, 3.48, 13.94], [2.46, 1.71, 15.66], [2.46, 5.25, 15.66], [4.92, 3.48, 17.29], [4.92, -0.0, 17.56], [2.46, 5.15, 19.19], [2.46, 1.8, 19.19], [-0.0, 6.95, 31.47], [2.45, 1.73, 31.07], [2.46, 6.95, 28.82], [-0.0, 1.73, 29.01], [0.01, 6.95, 26.41], [2.47, 1.73, 26.41], [2.47, 6.95, 24.07], [-0.0, 1.7, 23.82], [4.89, 6.95, 21.19], [2.4, 1.71, 21.9], [-0.0, 3.47, 31.47], [2.45, 5.21, 31.07], [2.46, 3.47, 28.82], [-0.0, 5.21, 29.01], [0.01, 3.47, 26.41], [2.47, 5.21, 26.41], [2.46, 3.47, 24.07], [-0.0, 5.24, 23.82], [4.89, 3.47, 21.38], [2.4, 5.23, 21.9]], "largest_force_eV_per_A": 0.033}, "run_times": ["structure search with the learned potential PET-MAD and D3 (36 atoms): 89 s on 16 vCPUs (AMD EPYC).", "r²SCAN+rVV10 relaxation of a slab in our DFT code, 4 runs (20 to 36 atoms): 527 to 1,191 s each on 16 vCPUs (AMD EPYC, Intel Xeon).", "r²SCAN+rVV10 single point of a slab in our DFT code, 4 runs (20 to 36 atoms): 159 to 1,215 s each on 16 vCPUs (Intel Xeon).", "r²SCAN+rVV10 relaxation of a slab in our DFT code, 3 runs (16 atoms): 23 to 50 s each on 16 vCPUs (AMD EPYC, Intel Xeon).", "r²SCAN+rVV10 single point of a slab in our DFT code, 3 runs (16 atoms): 27 to 48 s each on 16 vCPUs (AMD EPYC, Intel Xeon)."]}